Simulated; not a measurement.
{"formula": "MgB4", "space_group": "Pnma", "property": "phonon-limited carrier mobility", "of": {"carriers": "holes"}, "method": {"name": "Iterated Boltzmann equation with all phonons and electron–phonon matrix elements in PBEsol at the structure given, dipoles and quadrupoles included, on bands that our own script fitted to HSE06's, without spin–orbit coupling", "program": "ABINIT 10.8.3, and our DFT code for HSE06's bands", "known_error": "It leaves out defects, dopants, polarons and two-phonon scattering, and our tests, in which ten mobilities came out 0.7 to 3.2 times those measured, had no crystal with so narrow a gap."}, "notes": ["The conductivity mass is the harmonic mean over three axes.", "Values without an axis are means over directions."], "caution": "Some of these results are doubtful; see the notes after them.", "structure": {"cell": {"a": 5.483, "b": 4.38, "c": 7.398}, "sites": [["Mg", "4c", 0.043, 0.25, 0.1386], ["B", "4c", 0.0521, 0.25, 0.6478], ["B", "4c", 0.2214, 0.25, 0.8477], ["B", "8d", 0.1328, 0.0581, 0.4372]], "relaxed_in": "r²SCAN", "starting_structure": "a measured one from the Crystallography Open Database"}, "values": {"drift_mobility_300K_cm2_per_V_s": 320, "drift_mobility_by_axis_300K_cm2_per_V_s": {"a": 590, "b": 150, "c": 230}, "weighted_mobility_300K_cm2_per_V_s": 72, "diffusion_coefficient_300K_cm2_per_s": 8.3, "momentum_relaxation_time_300K_fs": 51, "acoustic_branches_share_of_resistance_to_nearest_5_percent": null, "conductivity_mass_300K_in_electron_masses": 0.28, "conductivity_mass_by_axis_300K_in_electron_masses": {"a": 0.13, "b": 0.68, "c": 0.54}, "density_of_states_mass_of_all_valleys_300K_in_electron_masses": 0.37, "effective_density_of_states_300K_1e19_per_cm3": 0.56, "modelled_seebeck_coefficient_at_1e18_per_cm3_300K_microvolt_per_K": 330, "modelled_highest_power_factor_300K_microwatt_per_cm_K2": 9.2, "electronic_permittivity": 10.8, "static_permittivity": 22.0, "highest_phonon_energy_meV": 141}, "ground_state": {"method": "r²SCAN", "program": "our DFT code", "energy_above_hull_meV_per_atom": 0, "magnetic_order": "none"}, "notes_on_the_results": {"notes": ["Along at least one direction, the mobility isn't converged.", "The holes lie in one valley at Γ.", "The acoustic phonons (the three lowest branches) cause about 5% of the resistance, as found by a run with them alone.", "The permittivities are PBEsol's, with its gap widened by 0.35 eV, as much as HSE06 widens it between PBEsol's edges. 1/ε∞ − 1/ε₀, together with the polar phonons' energy, sets how strongly those of long wavelength scatter. At shorter wavelengths the scattering keeps more of PBEsol's own screening.", "The Seebeck coefficient and the power factor are from a model with these carriers alone, in which the conductivity is a power of the energy, fitted to the Boltzmann equation's solution. The power factor is the highest within the doping that the model covers, at about 7 × 10¹⁸ per cm³. The model leaves out scattering by dopants, screening by their carriers, and phonon drag. In our tests on 19 samples of seven crystals, within the doping that it covers, it gave 0.3 to 1.4 times the measured Seebeck coefficients, and typically 0.8 times. It gave 1.2 to 6 times four measured power factors. With a third as many wavevectors the power factor is 23% higher.", "With PBEsol's own bands (conductivity mass 0.27 mₑ) and electronic permittivity (11.8), the mobility would be about the same. With a third as many wavevectors for the carriers, the mobility is 25% higher, so a finer mesh would probably lower it further. That is for the mean. The coarser mesh gives 790 along a, 150 along b and 270 along c, so the mobility isn't converged in at least one direction. That coarser mesh, or one like it, gave the acoustic phonons' share and the values on PBEsol's own bands, which may be far off, so the share isn't among the values.", "The remaining notes are on the crystal's structure and ground state.", "In r²SCAN, a gap as narrow as this crystal's is often half the real one, or less."]}, "run_times": {"this_property": ["ABINIT, PBEsol search for band valleys with its ground state (20 atoms): 5.4 min on 32 vCPUs (Intel Xeon).", "ABINIT, PBEsol DFPT electron–phonon coupling with its ground state and iterative Boltzmann mobilities (20 atoms, 36-point q-mesh, k-meshes up to 60×42×22 near the band edge): 3.3 h on 60 vCPUs (Intel Xeon)."]}}